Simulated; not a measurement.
{"formula": "Y2Fe2Si2C", "space_group": "C2/m", "property": "phonon-limited electrical resistivity", "method": {"name": "An attempt at harmonic phonons and their coupling to the electrons by linear response in r²SCAN, without spin–orbit coupling, and then at the Boltzmann equation, whose result our own script scales to the converged plasma energy", "program": "dft", "known_error": "In our tests it gave 0.35 to 1.6 times the measured resistivities of 37 compounds, and typically 0.85 times."}, "notes": ["The remaining notes are on the crystal's structure and ground state.", "r²SCAN can give a metal moments that are too large, or that the real one lacks, and can choose the wrong order."], "caution": "Some of these results are doubtful; see the notes after them.", "structure": {"cell": {"a": 10.711, "b": 3.938, "c": 6.812, "beta": 130.12}, "sites": [["Y", "4i", 0.4413, 0, 0.707], ["Fe", "4i", 0.2007, 0, 0.0978], ["Si", "4i", 0.1595, 0, 0.7143], ["C", "2a", 0, 0, 0]], "relaxed_in": "r²SCAN", "starting_structure": "a calculated one from the Materials Project"}, "values": {"resistivity_300K_microohm_cm": null}, "ground_state": {"method": "r²SCAN", "program": "dft", "energy_above_hull_meV_per_atom": 0, "magnetic_order": "antiferromagnetic"}, "notes_on_the_results": {"notes": ["No value is given. The ground state has moments, which a run in PBEsol didn't keep, and this calculation is of the crystal without them.", "The run's numbers follow all the same. They may be far off.", "The DFT code relaxed the crystal again in r²SCAN, where its volume is 2.5% smaller. Linear response gave its harmonic phonons and their coupling to the electrons, on a mesh that stands for a supercell 11 Å wide. The electrons' smearing of 0.4 eV, with which the phonons were calculated, can hide a weak charge-density wave. For the sums over the Fermi surface, the phonons and their coupling were interpolated onto a much denser mesh.", "By the Boltzmann equation, phonons give a perfect crystal 56.5 μΩ cm at 300 K, as the inverse of its mean conductivity. Its principal values are 44.2 along b, 48.2 at 63° to a and 102 at 23° to c.", "Carriers, in r²SCAN: a plasma energy of 2.32 eV, 0.41 states per eV per atom at the Fermi level, and a root mean square speed of 0.28 × 10⁶ m/s. The plasma energy is a root mean square over directions. Its principal values are 1.70 at 24° to a, 2.52 at 63° to c and 2.64 along b.", "Scattering: λ = 0.29, and λ_tr = 0.31 with each collision counted by how much it turns the current. Half of λ_tr comes from phonons under 25.7 meV. The lifetime, by Drude's formula, is 16.1 fs.", "In μΩ cm, the resistivity is 1207 λ_tr over the square of the plasma energy in eV, times 0.88 for how fully 300 K excites the phonons, and times 0.94 for the rest: the current favours the states that scatter least, and the bands change within kT of the Fermi level. With only the temperature and the phonons' excitation changed, as in Ziman's formula, it rises by 0.413% per K at 300 K, and falls to 5.31 μΩ cm at 77 K, where that formula errs high. Half of the resistivity at 77 K comes from phonons under 19.0 meV.", "The mean free path, weighted by the current, is 5.97 nm. A square wire 8 nm wide along b, the best of three directions at right angles, would have 70.6 μΩ cm, if its walls scatter every electron diffusely. Wires in other directions may differ: in our two tests on cubic metals, they gave up to 7% more in NiAl, and about twice as much in ReO₃.", "By Drude's formula, the resistivity is scaled from the plasma energy on the Fermi surface's mesh to the converged one. The mean free path isn't scaled, and its change with the mesh isn't given. With an eighth of the points on the mesh for the Fermi surface, the resistivity comes out 1% lower, and the wire's differs by 1%. The full mesh's density of states is within 3% of the converged one. The phonons' own mesh wasn't refined. At q = (0, 0, 0.5), q = (0.5, 0.5, 0) and q = (1, 0, −0.5) in the reciprocal axes of the cell that is given, where a distortion would double the primitive cell, the phonons are merely interpolated, so an instability there could be missed.", "The remaining notes are on the crystal's structure and ground state.", "In its magnetic order, a distortion shifts atoms by up to 0.02 Å, which is averaged out in the structure that is given."]}, "run_times": {"this_property": ["r²SCAN single point (7 atoms, 96 k-points): 7 s on 4 vCPUs (AMD EPYC).", "r²SCAN single point (7 atoms, 864 k-points): 7 s on 16 vCPUs (AMD EPYC).", "r²SCAN relaxation (7 atoms, 360 k-points, 6 steps): 11 s on 16 vCPUs (AMD EPYC).", "r²SCAN DFPT electron–phonon coupling with its ground state, Boltzmann resistivity and Eliashberg equations (7 atoms, 432 k-points, 16-point q-mesh, 8,192-point fine k- and q-mesh): 3.1 h on 60 vCPUs (Intel Xeon).", "Together these used 185 vCPU-hours."]}}